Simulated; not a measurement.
{"formula": "CaNb2N4", "space_group": "Cmcm", "property": "band gap under pressure", "method": {"name": "r²SCAN, from cells of slightly less and more volume with the shape and atoms relaxed, at 0 K", "program": "dft", "known_error": "In our tests of r²SCAN on nine mostly stiff crystals without moments, the gap's dE/d ln V was on average 1.0 eV from the measured one and its dE/dP 7 meV per GPa, though a soft crystal's error per GPa can be many times that."}, "caution": "Some of these results are doubtful; see the notes after them.", "structure": {"cell": {"a": 3.093, "b": 10.309, "c": 10.482}, "sites": [["Ca", "4c", 0, 0.1109, 0.25], ["Nb", "8f", 0, 0.3662, 0.0769], ["N", "4a", 0, 0, 0], ["N", "4c", 0, 0.4392, 0.25], ["N", "8f", 0, 0.257, 0.61]], "relaxed_in": "r²SCAN", "starting_structure": "a guess, made by putting other elements into another crystal's structure, and relaxing or resizing it with learned potentials"}, "values": {"gap_slope_with_pressure_meV_per_GPa": -17.2, "gap_slope_with_log_volume_eV": 3.43, "least_direct_gap_slope_with_log_volume_eV": 2.69, "hydrostatic_bulk_modulus_GPa": 200}, "ground_state": {"method": "r²SCAN", "program": "dft", "energy_above_hull_meV_per_atom": 0, "band_gap_eV": 0.53, "magnetic_order": "none"}, "notes_on_the_results": {"notes": ["With 2% less and more volume (steps of 0.02 in ln V), and the shape and atoms relaxed, the pressure changes by +4.18 and −3.80 GPa, which is a bulk modulus of 200 GPa. Each 1% of volume changes a by 0.25%, b by 0.33% and c by 0.42%.", "The r²SCAN gap changes by −68 meV when squeezed and by +69 meV when stretched, so dE/d ln V is 3.43 eV and dE/dP is −17.2 meV per GPa.", "The least direct gap changes by −53 meV when squeezed and by +55 meV when stretched, so its dE/d ln V is 2.69 eV and its dE/dP is −13.5 meV per GPa.", "Its elastic constants didn't settle whether the structure is mechanically stable, and these results are for it with its symmetry kept.", "The remaining notes are on the crystal's structure and ground state.", "At its size, the gap in r²SCAN is typically 20 to 40% too narrow, by our tests, and can be under half the real one."]}, "run_times": {"this_property": ["r²SCAN relaxation in a fixed cell, 6 runs (14 atoms, 240 k-points): from 9 s (2 steps) to 27 s (4 steps) on 16 vCPUs, summing to 90 s.", "r²SCAN single point with band energies, 2 runs (14 atoms, 180 k-points, bands at 60 k-points): 16 to 17 s each on 4 vCPUs (AMD EPYC).", "r²SCAN single point with band energies (14 atoms, 180 k-points, bands at 66 k-points): 10 s on 16 vCPUs (AMD EPYC).", "Together these used 29 vCPU-minutes."]}}